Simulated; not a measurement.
{"formula": "NaBiSn2Br8", "space_group": "P2/m", "property": "refractive index and optical absorption", "method": {"name": "r²SCAN with spin–orbit coupling, by independent particles, with the shift that would give HSE06's gap without the coupling, and without excitons, local fields or phonons", "program": "dft", "known_error": "In our tests it missed 15 measured gaps of compounds of Tl, Pb or Bi by 0.4 eV on average, mostly too low, and eight refractive indices were 4% too high."}, "notes": ["Each transition is smeared by 0.1 eV, which limits how well an onset is placed.", "The remaining notes are on the crystal's structure and ground state.", "Without spin–orbit coupling, the gap in r²SCAN+rVV10 of a compound of Pb, Bi or Po can be far wider than the real one, as it is in PbTe and Bi₂Te₃.", "With spin–orbit coupling a gap in r²SCAN+rVV10 is usually too narrow, so it needn't be nearer the real one than the gap without."], "caution": "Some of these results are doubtful; see the notes after them.", "structure": {"cell": {"a": 6.684, "b": 8.534, "c": 7.075, "beta": 91.08}, "sites": [["Na", "1a", 0, 0, 0], ["Bi", "1b", 0, 0.5, 0], ["Sn", "2l", 0.5, 0.244, 0.5], ["Br", "2m", 0.2571, 0, 0.6503], ["Br", "2n", 0.2288, 0.5, 0.6629], ["Br", "4o", 0.2495, 0.2529, 0.1475]], "relaxed_in": "r²SCAN+rVV10", "starting_structure": "a calculated one from the Alexandria database"}, "values": {"refractive_index_at_long_wavelengths": 2.33, "electronic_permittivity": 5.44, "refractive_index_at_589_nm": 2.92, "refractive_index_at_589_nm_by_polarisation": {"along b": 2.59, "at 23° from a": 3.02, "at 22° from c": 3.14}, "birefringence_at_long_wavelengths": 0.086, "birefringence_at_589_nm": 0.557, "abbe_number": null, "onset_of_direct_absorption_at_1_per_μm_eV": 1.98, "onset_above_band_gap_eV": 0.23, "onset_of_direct_absorption_at_10_per_μm_eV": 2.17, "direct_absorption_at_589_nm_per_μm": 6.9, "efficiency_of_an_ideal_solar_cell_0.5_μm_thick_by_direct_absorption_percent": 19.7}, "ground_state": {"method": "r²SCAN+rVV10", "program": "dft", "energy_above_hull_meV_per_atom": 37, "magnetic_order": "none"}, "notes_on_the_results": {"notes": ["Every transition is moved up by 0.37 eV, which without the coupling would make the least direct gap 2.76 eV, as in HSE06. The coupling narrows r²SCAN's least direct gap by 0.78 eV, to 1.61 eV, which the shift makes 1.98 eV. It narrows r²SCAN's band gap by 0.71 eV, and the same change turns the 2.46 eV in HSE06 into 1.75 eV.", "The absorption at 589 nm is rough: near that height above the edge, a sum on this k-mesh without the coupling is up to 30% off the converged absorption. The absorption that is given below without the coupling is the converged one.", "The polarisations' onsets lie close together: their spread, from where one reaches 1 per μm to where all do, is 0.04 eV.", "Up to 9 eV, the mean ε₂, smoothed by 0.1 eV, has peaks of 3.3 at 2.4 eV and 7.2 at 5.4 eV.", "Light of 589 nm lies above the direct gap, so the index there is the real part of a complex one, which we haven't tested and which can change fast with the wavelength. The mean index doesn't rise from 656 nm to 486, where it is 2.70 and 2.30, so it has no Abbe number.", "Sunlight (AM1.5G) offers 20.9 mA/cm² above the band gap of 1.75 eV, of which a film 500 nm thick on a mirror, with no reflection at its front, absorbs 14.8 by direct transitions. With only the radiative loss of a perfect absorber with that gap, a film's efficiency would be 19.7%.", "Without the coupling, by the same functional and shift, absorption would reach 1 per μm at 2.76 eV, which is 0.30 eV above its band gap of 2.46 eV; the spread between polarisations would be 0.10 eV; the index at 589 nm would be 2.47; a film's efficiency would be 6.8%."]}, "run_times": {"this_property": ["r²SCAN single point, 2 runs (12 atoms): 10 s (24 k-points) and 34 s (96 k-points) on 4 vCPUs (Intel Xeon).", "r²SCAN single point with band energies, 2 runs (12 atoms, 24 k-points): 10 s (bands at 52 k-points) and 12 s (bands at 69 k-points) on 16 vCPUs (Intel Xeon).", "r²SCAN single point with band energies (12 atoms, 24 k-points, bands at 17 k-points): 20 s on 4 vCPUs (Intel Xeon).", "HSE06 single point with band energies (12 atoms, 36 k-points, bands at 7 k-points): 37 s on 16 vCPUs (Intel Xeon).", "r²SCAN+SOC single point with band energies (12 atoms, 24 k-points, with a search for the band edges over many further k-points): 18 s on 16 vCPUs (Intel Xeon).", "r²SCAN+SOC single point with independent-particle optics (12 atoms, 90 k-points, 720-point k-mesh for the optics, 248 bands): 9.2 min on 16 vCPUs (Intel Xeon).", "r²SCAN single point with independent-particle optics (12 atoms, 90 k-points, 720-point k-mesh for the optics, 124 bands): 1.8 min on 16 vCPUs (Intel Xeon).", "r²SCAN single point with independent-particle optics (12 atoms, 48 k-points, 24-point k-mesh for the optics, 124 bands, k·p interpolation between the k-points): 2.4 min on 4 vCPUs (Intel Xeon).", "Together these used 3.5 vCPU-hours."]}}